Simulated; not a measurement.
{"material": "Sr₀.₅Pb₀.₅Zr₀.₅Sn₀.₅O₃/SrZrO₃ on PrScO₃(001)", "family": "junctions of perovskite oxides", "design": {"substrate": "PrScO3", "face": "001", "first": "Sr0.5Pb0.5Zr0.5Sn0.5O3", "second": "SrZrO3"}, "junction": "Sr₀.₅Pb₀.₅Zr₀.₅Sn₀.₅O₃/SrZrO₃ on PrScO₃(001)", "structure": "perovskite", "substrate": "PrScO₃", "face": "(001)", "method": {"program": "dft", "version": "0.2.0 for most permittivities and relaxations of superlattices", "settings": "PAW at 520 eV. Each layer is relaxed in r²SCAN as a strained bulk crystal. Its band edges are those of a dielectric-dependent hybrid, which is PBE0 with its share of exact exchange set once to the inverse of the layer's electronic permittivity in r²SCAN. r²SCAN adds the shifts from a finer k-mesh and from spin–orbit coupling. The potentials at the atoms of an r²SCAN superlattice line up the two layers, whose middles are held while the interfaces relax, and the barriers are the mean of its two interfaces'."}, "check_against_measurements": {"summary": "The barrier for holes was compared with five measured junctions (Schafranek et al., 2011; Treske et al., 2015; Baniecki et al., 2017; Kim et al., 2019; Hoffmann et al., 2026), which are too few for a verdict. Two of the five are photoemission values that their authors think 0.3 and 0.4 eV too small, and two more junctions were left out since laboratories disagree. Its mean error was 0.58 eV in a value, more than the measured values' mean size of 0.34 eV, and 0.43 eV in a change between two junctions, which beats predicting no change (0.73 eV) only through one of the five. Two barriers calculated as 1.1 eV were measured as 0.16 and 0.30 eV, and one calculated as −0.54 eV as 0.15 eV. HSE06, which hadn't been chosen beforehand, did better on the same five, with 0.37 eV in a value and 0.16 eV in a change. The barrier for electrons did worse than predicting no change, with a mean error of 1.2 eV on six junctions, whose values were derived from valence offsets and gaps, or from tunnelling fits that their authors call underestimates (Kim et al., 2017 and 2019; Cho et al., 2021). Alloys and the gaps are unchecked.", "properties": {"barrier for holes": {"bar": "missed, with too few cases, an error in a change of 0.43 eV, against a bar of 0.35 and 0.73 for predicting no change, and an error in a value of 0.58 eV, against a bar of 0.17", "least_change_taken_as_resolved": "0.75 eV"}}, "failed": {"barrier for electrons": "an error in a change of 0.83 eV, against a bar of 0.13 and 0.27 for predicting no change"}}, "warnings": "An alloy is one small ordered cell, the interfaces are undoped, and the atoms don't vibrate. Whether a layer could be grown, or would relax its strain, separate or take another structure, is untested. Each bulk layer keeps a centre of inversion, so a ferroelectric is calculated unpolarised. The superlattice's free planes can polarise. In five junctions with a titanate, barring their moves in the plane changed the r²SCAN line-up by up to 0.05 eV. Relaxed in the DFT code's r²SCAN, eleven alloys' lattice constants lay from 0.1% below to 0.8% above the interpolated ones, so an alloy's strains can be out by that much. Two B cations in equal amounts are in rock-salt order, whose gap may be far from a random alloy's. The layers share an AO plane at one interface and a BO₂ plane at the other, and the barriers are the mean of the two. Those planes leave no charge even where the cations' valences differ, so any electron gas is left out.", "definitions": "The barrier for electrons is the second layer's conduction edge less the first's, and that for holes is the first's valence edge less the second's. Of the four methods, the last is the result, and the only one that the check against measurements speaks of. The substrate only sets the lattice in the plane. Strain is positive under tension, against a lattice that in an alloy is interpolated linearly between calculated ones.", "barriers_from_the_first_layer_into_the_second_eV": {"r²SCAN": {"electrons": -0.246, "holes": 0.775}, "HSE06": {"electrons": -0.179, "holes": 1.019}, "dielectric-dependent hybrid": {"electrons": -0.082, "holes": 1.156}, "that hybrid with spin–orbit coupling": {"electrons": 0.395, "holes": 1.15}}, "calculated_alignment": "straddling (type I)", "layers": [{"material": "Sr₀.₅Pb₀.₅Zr₀.₅Sn₀.₅O₃", "is_an_ordered_model_of_an_alloy": true, "strains_along_the_cell_vectors_in_the_plane_percent": [-1.33, -1.33], "principal_strains_in_the_plane_percent": [-1.33, -1.33], "strain_along_the_growth_percent": 1.18, "mean_bonds_A": {"Zr–O": 2.086, "Sn–O": 2.057}, "mean_B_O_B_angles_degrees": {"in the plane": 157.3, "across the plane": 161.3}, "electronic_permittivity_r2scan": 4.79, "share_of_exact_exchange": 0.209, "orbitals_of_the_edges_r2scan": {"valence": {"O 2p": 0.743, "Pb 6s": 0.246}, "conduction": {"O 2s": 0.173, "O 2p": 0.097, "Zr 5s": 0.017, "Zr 4d": 0.257, "Sn 5s": 0.177, "Pb 6p": 0.275}}, "gap_eV": {"r²SCAN": 3.727, "HSE06": 4.436, "dielectric-dependent hybrid": 4.822, "that hybrid with spin–orbit coupling": 4.33}, "structure_before_relaxing_A": {"symbols": ["O", "O", "O", "O", "O", "O", "O", "O", "O", "O", "O", "O", "Zr", "Sn", "Sn", "Zr", "Sr", "Pb", "Sr", "Pb"], "cell": [[5.708, 0.0, 0.0], [0.0, 5.708, 0.0], [0.0, 0.0, 8.247039]], "positions": [[1.2843, 1.5697, -0.206182], [4.1383, 1.2843, 0.206182], [1.5697, 4.4237, -0.206182], [4.4237, 4.1383, 0.206182], [0.285392, 0.0, 2.06176], [2.568608, 2.854, 2.06176], [1.2843, 1.5697, 4.329701], [4.1383, 1.2843, 3.917338], [1.5697, 4.4237, 4.329701], [4.4237, 4.1383, 3.917338], [-0.285392, 0.0, 6.185279], [3.139392, 2.854, 6.185279], [0.0, 0.0, 0.0], [2.854, 2.854, 0.0], [0.0, 0.0, 4.123519], [2.854, 2.854, 4.123519], [2.854, 0.0, 2.06176], [0.0, 2.854, 2.06176], [2.854, 0.0, 6.185279], [0.0, 2.854, 6.185279]]}, "structure_after_relaxing_A": {"symbols": ["O", "O", "O", "O", "O", "O", "O", "O", "O", "O", "O", "O", "Zr", "Sn", "Sn", "Zr", "Sr", "Pb", "Sr", "Pb"], "cell": [[5.708, 0.0, 0.0], [-0.0, 5.708, 0.0], [-0.002458, -0.009046, 8.277596]], "positions": [[1.237288, 1.629149, 7.979303], [4.02364, 1.194293, 0.200307], [1.681902, 4.504661, 8.077289], [4.468254, 4.069805, 0.298293], [0.33018, 0.082689, 2.081548], [2.513096, 2.874328, 2.05676], [1.210536, 1.61444, 4.427767], [4.04788, 1.171409, 3.93178], [1.657662, 4.527545, 4.345816], [4.495006, 4.084514, 3.849829], [5.375362, -0.091734, 6.196048], [3.192447, 2.824626, 6.220836], [0.0, 0.0, 0.0], [2.854, 2.854, 0.0], [-0.001229, -0.004523, 4.138798], [2.852771, 2.849477, 4.138798], [2.882122, -0.132951, 2.065146], [0.002456, 2.749965, 2.073081], [2.823421, 0.123905, 6.21245], [-0.004913, 2.948989, 6.204515]]}}, {"material": "SrZrO₃", "is_an_ordered_model_of_an_alloy": false, "strains_along_the_cell_vectors_in_the_plane_percent": [-1.79, -1.79], "principal_strains_in_the_plane_percent": [-1.79, -1.79], "strain_along_the_growth_percent": 1.28, "mean_bonds_A": {"Zr–O": 2.088}, "mean_B_O_B_angles_degrees": {"in the plane": 153.5, "across the plane": 158.8}, "electronic_permittivity_r2scan": 4.25, "share_of_exact_exchange": 0.235, "orbitals_of_the_edges_r2scan": {"valence": {"O 2p": 0.977, "Zr 4p": 0.005, "Sr 5s": 0.009}, "conduction": {"O 2p": 0.026, "Zr 4d": 0.973}}, "gap_eV": {"r²SCAN": 4.257, "HSE06": 5.275, "dielectric-dependent hybrid": 5.896, "that hybrid with spin–orbit coupling": 5.876}, "structure_before_relaxing_A": {"symbols": ["O", "O", "O", "O", "O", "O", "O", "O", "O", "O", "O", "O", "Zr", "Zr", "Zr", "Zr", "Sr", "Sr", "Sr", "Sr"], "cell": [[5.708, 0.0, 0.0], [0.0, 5.708, 0.0], [0.0, 0.0, 8.309537]], "positions": [[1.2843, 1.5697, -0.207723], [4.1383, 1.2843, 0.207723], [1.5697, 4.4237, -0.207723], [4.4237, 4.1383, 0.207723], [0.285421, 0.0, 2.077384], [2.568579, 2.854, 2.077384], [1.2843, 1.5697, 4.362492], [4.1383, 1.2843, 3.947045], [1.5697, 4.4237, 4.362492], [4.4237, 4.1383, 3.947045], [-0.285421, 0.0, 6.232152], [3.139421, 2.854, 6.232152], [0.0, 0.0, 0.0], [2.854, 2.854, 0.0], [0.0, 0.0, 4.154768], [2.854, 2.854, 4.154768], [2.854, 0.0, 2.077384], [0.0, 2.854, 2.077384], [2.854, 0.0, 6.232152], [0.0, 2.854, 6.232152]]}, "structure_after_relaxing_A": {"symbols": ["O", "O", "O", "O", "O", "O", "O", "O", "O", "O", "O", "O", "Zr", "Zr", "Zr", "Zr", "Sr", "Sr", "Sr", "Sr"], "cell": [[5.708, 0.0, 0.0], [0.0, 5.708, 0.0], [0.0, 0.0, 8.3252]], "positions": [[1.163362, 1.690881, 8.031573], [4.017362, 1.163119, 0.293627], [1.690638, 4.544881, 8.031573], [4.544638, 4.017119, 0.293627], [0.378951, 0.093075, 2.0813], [2.475049, 2.947075, 2.0813], [1.163362, 1.690881, 4.456226], [4.017362, 1.163119, 3.868973], [1.690638, 4.544881, 4.456226], [4.544638, 4.017119, 3.868973], [5.329049, -0.093075, 6.2439], [3.232951, 2.760925, 6.2439], [0.0, 0.0, -0.0], [2.854, 2.854, -0.0], [0.0, 0.0, 4.1626], [2.854, 2.854, 4.1626], [2.879237, -0.167969, 2.0813], [-0.025237, 2.686031, 2.0813], [2.828763, 0.167969, 6.2439], [0.025237, 3.021969, 6.2439]]}}], "superlattice": {"thicknesses_A": {"Sr₀.₅Pb₀.₅Zr₀.₅Sn₀.₅O₃": 22.8, "SrZrO₃": 27.1}, "atoms_held": [1, 3, 6, 8, 11, 14, 17, 20, 23, 26, 29, 31, 34, 36, 39, 42, 45, 48, 51, 53, 56, 59, 63, 66, 70, 73, 76, 79, 82, 85, 89, 92, 95, 98, 102, 105, 108, 111, 115, 118], "structure_before_relaxing_A": {"symbols": ["O", "O", "O", "O", "O", "O", "O", "O", "O", "O", "O", "O", "O", "O", "O", "O", "O", "O", "O", "O", "O", "O", "O", "O", "O", "O", "O", "O", "O", "O", "O", "O", "O", "Zr", "Zr", "Zr", "Sn", "Sn", "Sn", "Sn", "Sn", "Zr", "Zr", "Zr", "Sr", "Sr", "Sr", "Pb", "Pb", "Pb", "Sr", "Sr", "Pb", "Pb", "Pb", "O", "O", "O", "O", "O", "O", "O", "O", "O", "O", "O", "O", "O", "O", "O", "O", "O", "O", "O", "O", "O", "O", "O", "O", "O", "O", "O", "O", "O", "O", "O", "O", "O", "O", "O", "O", "O", "O", "O", "Zr", "Zr", "Zr", "Zr", "Zr", "Zr", "Zr", "Zr", "Zr", "Zr", "Zr", "Zr", "Zr", "Sr", "Sr", "Sr", "Sr", "Sr", "Sr", "Sr", "Sr", "Sr", "Sr", "Sr", "Sr", "Sr"], "cell": [[5.708, 0.0, 0.0], [-0.0, 5.708, 0.0], [-0.00676, -0.024876, 49.820289]], "positions": [[1.232986, 1.613318, 49.521996], [1.237288, 1.629149, 7.979303], [1.23483, 1.620103, 16.256899], [4.021182, 1.185247, 8.477903], [4.018724, 1.176201, 16.755499], [1.6776, 4.48883, 49.619982], [1.681902, 4.504661, 8.077289], [1.679444, 4.495615, 16.354885], [4.465796, 4.060759, 8.575889], [4.463338, 4.051713, 16.853485], [0.33018, 0.082689, 2.081548], [0.327722, 0.073643, 10.359144], [0.325264, 0.064597, 18.63674], [2.513096, 2.874328, 2.05676], [2.510638, 2.865282, 10.334356], [2.50818, 2.856236, 18.611952], [1.210536, 1.61444, 4.427767], [1.208078, 1.605394, 12.705363], [1.20562, 1.596348, 20.982959], [4.04788, 1.171409, 3.93178], [4.045422, 1.162363, 12.209376], [4.042964, 1.153317, 20.486972], [1.657662, 4.527545, 4.345816], [1.655204, 4.518499, 12.623412], [1.652746, 4.509453, 20.901008], [4.495006, 4.084514, 3.849829], [4.492548, 4.075468, 12.127425], [4.49009, 4.066422, 20.405021], [5.375362, 5.616266, 6.196048], [5.372904, 5.60722, 14.473644], [3.192447, 2.824626, 6.220836], [3.189989, 2.81558, 14.498432], [3.187531, 2.806534, 22.776028], [-0.0, -0.0, 0.0], [5.705542, 5.698954, 8.277596], [5.703084, 5.689908, 16.555192], [2.851542, 2.844954, 8.277596], [2.849084, 2.835908, 16.555192], [5.706771, 5.703477, 4.138798], [5.704313, 5.694431, 12.416394], [5.701855, 5.685385, 20.69399], [2.852771, 2.849477, 4.138798], [2.850313, 2.840431, 12.416394], [2.847855, 2.831385, 20.69399], [2.882122, 5.575049, 2.065146], [2.879664, 5.566003, 10.342742], [2.877206, 5.556957, 18.620338], [0.002456, 2.749965, 2.073081], [-2e-06, 2.740919, 10.350677], [-0.00246, 2.731873, 18.628273], [2.823421, 0.123905, 6.21245], [2.820963, 0.114859, 14.490046], [5.703087, 2.948989, 6.204515], [5.700629, 2.939943, 14.482111], [5.698171, 2.930897, 22.759707], [1.156602, 1.666005, 24.551062], [1.156602, 1.666005, 32.876262], [1.156602, 1.666005, 41.201462], [4.010602, 1.138243, 25.138316], [4.010602, 1.138243, 33.463516], [4.010602, 1.138243, 41.788716], [4.017362, 1.163119, 0.293627], [1.683878, 4.520004, 24.551062], [1.683878, 4.520004, 32.876262], [1.683878, 4.520004, 41.201462], [4.537878, 3.992242, 25.138316], [4.537878, 3.992243, 33.463516], [4.537878, 3.992242, 41.788716], [4.544638, 4.017119, 0.293627], [0.372192, 0.068199, 26.925989], [0.372192, 0.068199, 35.251189], [0.372192, 0.068199, 43.576389], [2.46829, 2.922198, 26.925989], [2.46829, 2.922198, 35.251189], [2.46829, 2.922198, 43.576389], [1.156602, 1.666005, 29.300915], [1.156602, 1.666005, 37.626115], [1.156602, 1.666005, 45.951315], [4.010602, 1.138243, 28.713662], [4.010602, 1.138243, 37.038862], [4.010602, 1.138243, 45.364062], [1.683878, 4.520004, 29.300915], [1.683878, 4.520004, 37.626115], [1.683878, 4.520004, 45.951315], [4.537878, 3.992242, 28.713662], [4.537878, 3.992242, 37.038862], [4.537878, 3.992242, 45.364062], [5.32229, 5.590049, 22.763389], [5.32229, 5.590049, 31.088589], [5.32229, 5.590049, 39.413789], [5.32229, 5.590049, 47.738989], [3.226192, 2.736048, 31.088589], [3.226191, 2.736048, 39.413789], [3.226192, 2.736048, 47.738989], [5.701241, 5.683124, 24.844689], [5.701241, 5.683124, 33.169889], [5.701241, 5.683124, 41.495089], [2.847241, 2.829123, 24.844689], [2.84724, 2.829123, 33.169889], [2.847241, 2.829124, 41.495089], [2.854, 2.854, 0.0], [5.701241, 5.683124, 29.007289], [5.701241, 5.683124, 37.332489], [5.701241, 5.683124, 45.657689], [2.84724, 2.829124, 29.007289], [2.84724, 2.829124, 37.332489], [2.847241, 2.829124, 45.657689], [2.872477, 5.515155, 26.925989], [2.872478, 5.515154, 35.251189], [2.872477, 5.515154, 43.576389], [5.676004, 2.661154, 26.925989], [5.676004, 2.661154, 35.251189], [5.676004, 2.661154, 43.576389], [2.822004, 0.143093, 22.763389], [2.822003, 0.143093, 31.088589], [2.822004, 0.143093, 39.413789], [2.822003, 0.143093, 47.738989], [0.018478, 2.997092, 31.088589], [0.018478, 2.997092, 39.413789], [0.018478, 2.997092, 47.738989]]}, "structure_after_relaxing_A": {"symbols": ["O", "O", "O", "O", "O", "O", "O", "O", "O", "O", "O", "O", "O", "O", "O", "O", "O", "O", "O", "O", "O", "O", "O", "O", "O", "O", "O", "O", "O", "O", "O", "O", "O", "Zr", "Zr", "Zr", "Sn", "Sn", "Sn", "Sn", "Sn", "Zr", "Zr", "Zr", "Sr", "Sr", "Sr", "Pb", "Pb", "Pb", "Sr", "Sr", "Pb", "Pb", "Pb", "O", "O", "O", "O", "O", "O", "O", "O", "O", "O", "O", "O", "O", "O", "O", "O", "O", "O", "O", "O", "O", "O", "O", "O", "O", "O", "O", "O", "O", "O", "O", "O", "O", "O", "O", "O", "O", "O", "O", "Zr", "Zr", "Zr", "Zr", "Zr", "Zr", "Zr", "Zr", "Zr", "Zr", "Zr", "Zr", "Zr", "Sr", "Sr", "Sr", "Sr", "Sr", "Sr", "Sr", "Sr", "Sr", "Sr", "Sr", "Sr", "Sr"], "cell": [[5.708, 0.0, 0.0], [0.0, 5.708, 0.0], [-0.00676, -0.024876, 49.820289]], "positions": [[1.165729, 1.646237, 49.472543], [1.237288, 1.629149, 7.979303], [1.234467, 1.619883, 16.25509], [4.021182, 1.185247, 8.477903], [4.021449, 1.178921, 16.756597], [1.676251, 4.505904, 49.533743], [1.681902, 4.504661, 8.077289], [1.679563, 4.496472, 16.348271], [4.465796, 4.060759, 8.575889], [4.462792, 4.052173, 16.853473], [0.344573, 0.028599, 2.080856], [0.327722, 0.073643, 10.359144], [0.331889, 0.060008, 18.635938], [2.510175, 2.915714, 2.06692], [2.510638, 2.865282, 10.334356], [2.50155, 2.857265, 18.604035], [1.226911, 1.59825, 4.435575], [1.208078, 1.605394, 12.705363], [1.214463, 1.586931, 20.989749], [4.054296, 1.176734, 3.926752], [4.045422, 1.162363, 12.209376], [4.053638, 1.163999, 20.45915], [1.648483, 4.516475, 4.37306], [1.655204, 4.518499, 12.623412], [1.647037, 4.502982, 20.909087], [4.48825, 4.091865, 3.844821], [4.492548, 4.075468, 12.127425], [4.475005, 4.081348, 20.398564], [5.370905, 5.616236, 6.197093], [5.372904, 5.60722, 14.473644], [3.199167, 2.825716, 6.228237], [3.189989, 2.81558, 14.498432], [3.192424, 2.763952, 22.767743], [-0.003539, 0.020414, -0.007955], [5.705542, 5.698954, 8.277596], [5.704623, 5.690104, 16.555541], [2.851542, 2.844954, 8.277596], [2.8475, 2.836565, 16.552706], [5.709075, 5.705644, 4.139495], [5.704313, 5.694431, 12.416394], [5.700468, 5.682741, 20.694785], [2.850872, 2.846338, 4.148841], [2.850313, 2.840431, 12.416394], [2.848719, 2.833806, 20.684199], [2.879904, 5.563064, 2.094503], [2.879664, 5.566003, 10.342742], [2.877259, 5.558735, 18.614001], [-0.00025, 2.802113, 2.072029], [-2e-06, 2.740919, 10.350677], [-0.011948, 2.732221, 18.624494], [2.824651, 0.122507, 6.218837], [2.820963, 0.114859, 14.490046], [5.708353, 2.950971, 6.208417], [5.700629, 2.939943, 14.482111], [5.698466, 2.882197, 22.763466], [1.141748, 1.690575, 24.593655], [1.156602, 1.666005, 32.876262], [1.15711, 1.66504, 41.196857], [4.017748, 1.14925, 25.122065], [4.010602, 1.138243, 33.463516], [4.011043, 1.138289, 41.786143], [3.963315, 1.104116, 0.217774], [1.738028, 4.576435, 24.618683], [1.683878, 4.520004, 32.876262], [1.683188, 4.519113, 41.198258], [4.529849, 4.008766, 25.183042], [4.537878, 3.992243, 33.463516], [4.537024, 3.992424, 41.785899], [4.559749, 3.989876, 0.242902], [0.36381, 0.075677, 26.926038], [0.372192, 0.068199, 35.251189], [0.373745, 0.069403, 43.57096], [2.469762, 2.907037, 26.934995], [2.46829, 2.922198, 35.251189], [2.465785, 2.920497, 43.568774], [1.158197, 1.663192, 29.307305], [1.156602, 1.666005, 37.626115], [1.156018, 1.665484, 45.941006], [4.012656, 1.138772, 28.721934], [4.010602, 1.138243, 37.038862], [4.009831, 1.137142, 45.358914], [1.683929, 4.518955, 29.300605], [1.683878, 4.520004, 37.626115], [1.680836, 4.516917, 45.938276], [4.538166, 3.990541, 28.719251], [4.537878, 3.992242, 37.038862], [4.535559, 3.993527, 45.351154], [5.356695, 5.649099, 22.754392], [5.321988, 5.58823, 31.090028], [5.32229, 5.590049, 39.413789], [5.329135, 5.579483, 47.73218], [3.227136, 2.736449, 31.091828], [3.226191, 2.736048, 39.413789], [3.22604, 2.748614, 47.722702], [5.703838, 5.66071, 24.844665], [5.701241, 5.683124, 33.169889], [5.701365, 5.682817, 41.492632], [2.844177, 2.835687, 24.866182], [2.84724, 2.829123, 33.169889], [2.847159, 2.828417, 41.490865], [2.856008, 2.84564, -0.030262], [5.700699, 5.681438, 29.009209], [5.701241, 5.683124, 37.332489], [5.701395, 5.682793, 45.650465], [2.848236, 2.829132, 29.01455], [2.84724, 2.829124, 37.332489], [2.845752, 2.826979, 45.644476], [2.872293, 5.52317, 26.924338], [2.872478, 5.515154, 35.251189], [2.872468, 5.513271, 43.571281], [5.675905, 2.649636, 26.938539], [5.676004, 2.661154, 35.251189], [5.676183, 2.660388, 43.569733], [2.819755, 0.118975, 22.740876], [2.821992, 0.143212, 31.08949], [2.822004, 0.143093, 39.413789], [2.821546, 0.134253, 47.733282], [0.017977, 2.996817, 31.091068], [0.018478, 2.997092, 39.413789], [0.018127, 3.007687, 47.719874]]}}, "run_times": ["r²SCAN relaxation of a strained layer in the DFT code, 4 runs (20 atoms): 60 to 89 s each on 16 vCPUs (Intel Xeon).", "r²SCAN bands and permittivity of a strained layer in the DFT code, 2 runs (20 atoms): 104 to 228 s each on 16 vCPUs (Intel Xeon).", "r²SCAN, HSE06, dielectric-dependent hybrid and spin–orbit levels of a strained layer in the DFT code, 2 runs (20 atoms): 104 to 223 s each on 16 vCPUs (AMD EPYC, Intel Xeon).", "r²SCAN relaxation of the superlattice (120 atoms): 352 s on 16 vCPUs (Intel Xeon)."]}